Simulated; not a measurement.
{"formula": "Bi3SbSe6", "space_group": "P2_1/m", "property": "pair of antisites", "of": {"defect": "Bi and Sb on each other's sites", "charge": 0}, "method": {"name": "r²SCAN+rVV10 supercell, relaxed in a fixed cell", "program": "dft", "known_error": "It wasn't checked against measurement; in our tests larger cells changed it by up to 0.52 eV, and may change it by more where the two atoms aren't neighbours or leave their sites."}, "notes": ["Two nearby atoms of unlike elements, from among Bi and Sb, were exchanged in a supercell of 60 atoms that repeats every 12.2 Å, and all atoms were relaxed in the fixed cell.", "Only the neutral defect was calculated, though in a crystal with a gap a charged one may cost less.", "An element's sites are numbered in the order in which the structure lists them.", "The values leave out spin–orbit coupling.", "The remaining notes are on the crystal's structure and ground state.", "The ground state's band edges weren't searched for again with spin–orbit coupling, so its gap with that may be too wide. The ground state's two gaps alone don't show whether spin–orbit coupling has inverted the bands.", "Without spin–orbit coupling, the gap in r²SCAN+rVV10 of a compound of Pb, Bi or Po can be far wider than the real one, as it is in PbTe and Bi₂Te₃.", "With spin–orbit coupling a gap in r²SCAN+rVV10 is usually too narrow, unless the bands are inverted, so it needn't be nearer the real one than the gap without."], "values": {"energy_to_exchange_two_nearby_atoms_eV": -0.11}, "structure": {"cell": {"a": 12.197, "b": 4.093, "c": 12.313, "beta": 107.94}, "sites": [["Bi", "2e", 0.0451, 0.25, 0.3364], ["Bi", "2e", 0.4246, 0.25, 0.8526], ["Bi", "2e", 0.6528, 0.25, 0.5692], ["Sb", "2e", 0.8157, 0.25, 0.0231], ["Se", "2e", 0.0349, 0.25, 0.8861], ["Se", "2e", 0.2344, 0.25, 0.2616], ["Se", "2e", 0.3906, 0.25, 0.0688], ["Se", "2e", 0.431, 0.25, 0.608], ["Se", "2e", 0.752, 0.25, 0.2088], ["Se", "2e", 0.8702, 0.25, 0.5069]], "relaxed_in": "r²SCAN+rVV10", "starting_structure": "a calculated one from the Alexandria database"}, "ground_state": {"method": "r²SCAN+rVV10", "program": "dft", "energy_above_hull_meV_per_atom": 24, "magnetic_order": "none"}, "notes_on_the_results": {"notes": ["The cheapest pair is Bi1–Sb (4.01 Å), whose exchange takes −0.11 eV. Since that is below zero, the crystal is lower with some atoms exchanged than in this order.", "The mean distance to the atoms that were nearest to each site goes from 2.77 to 2.65 Å with Sb on Bi1's site (3 Se) and from 2.70 to 2.82 Å with Bi on Sb's site (3 Se).", "The crystal's gap in r²SCAN+rVV10 is 0.90 eV, and the swap leaves no level deep in it, and no free electrons or holes.", "A learned potential (PET-OMat) gave DFT its first guesses, and found no other low minimum by pushing the atoms around this pair, leaving aside any in which it goes back. Also relaxed: Bi2–Sb (4.23 Å), 0.11 eV higher; Bi2–Sb (4.58 Å), 0.11 eV higher; Bi3–Sb (5.32 Å), 0.19 eV higher."]}, "run_times": {"this_property": ["The learned potential PET-OMat, relaxations of a supercell with an antisite pair (60 atoms, 4 defect positions): 37 s on 16 vCPUs (AMD EPYC).", "r²SCAN+rVV10 relaxation in a fixed cell, 5 runs (60 atoms, 6 k-points): from 24 s (4 steps) to 63 s (5 steps) on 16 vCPUs, summing to 3.4 min.", "r²SCAN+rVV10 single point, 11 runs (60 atoms): from 32 s (6 k-points, spin-polarised) to 2.6 min (3×3×3 k-mesh) on 16 vCPUs, summing to 17 min.", "r²SCAN+rVV10 single point, 2 runs (20 atoms): 19 s (18 k-points) and 53 s (81 k-points) on 4 vCPUs (Intel Xeon 6975P-C).", "Together these used 5.8 vCPU-hours.", "Its runs, timed or not, include those on the perfect crystal."]}}